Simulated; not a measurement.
{"formula": "Ce4RuPt3", "space_group": "Pmm2", "property": "electric field gradients and quadrupole couplings", "method": {"name": "r²SCAN", "program": "dft", "known_error": "These runs use the DFT code's usual PAW data, as the ground state did."}, "notes": ["The gradients are for atoms at rest. Vzz is the tensor's principal value of largest size. A coupling is the size of eQVzz/h, for the isotope's tabulated quadrupole moment Q (Stone, IAEA, INDC(NDS)-0833, 2021). A site's number counts its element's sites in the structure's order.", "Spin–orbit coupling is left out, which can move the gradients at and beside Ce and Pt. In our tests it moved some heavy elements' by next to nothing, and Bi's in Bi₂Se₃ by over half.", "The gradients are those of the magnetic state, whose order, uneven filling of the orbitals or slight distortion can give a site a gradient or an asymmetry that the structure's symmetry forbids. Where it makes a site's atoms differ, the largest is given. An NQR line leaves out the hyperfine field of that order, which would split it.", "The remaining notes are on the crystal's structure and ground state.", "r²SCAN leaves the 4f electron of trivalent Ce at the Fermi level, which can make an insulator a metal. A partly filled 4f shell has several states in r²SCAN, and a calculation can end in one that is up to 0.1 eV per atom above the lowest.", "r²SCAN can give a metal moments that are too large, or that the real one lacks, and can choose the wrong order."], "caution": "Some of these results are doubtful; see the notes after them.", "structure": {"cell": {"a": 3.945, "b": 4.497, "c": 10.549}, "sites": [["Ce", "1a", 0, 0, 0], ["Ce", "1b", 0, 0.5, 0.2929], ["Ce", "1c", 0.5, 0, 0.5271], ["Ce", "1d", 0.5, 0.5, 0.8025], ["Ru", "1a", 0, 0, 0.7872], ["Pt", "1b", 0, 0.5, 0.5816], ["Pt", "1c", 0.5, 0, 0.2454], ["Pt", "1d", 0.5, 0.5, 0.0712]], "relaxed_in": "r²SCAN", "starting_structure": "a calculated one from the Alexandria database"}, "values": {"sites": {"Ce1": {"Vzz_1e21_V_per_m2": null}, "Ce2": {"Vzz_1e21_V_per_m2": null}, "Ce3": {"Vzz_1e21_V_per_m2": null}, "Ce4": {"Vzz_1e21_V_per_m2": null}, "Ru": {"Vzz_1e21_V_per_m2": 9.41, "asymmetry": 0.84, "isotope": "101Ru", "quadrupole_coupling_size_MHz": 105, "highest_NQR_line_MHz": 28.4}, "Pt1": {"Vzz_1e21_V_per_m2": 21.4, "asymmetry": 0.1, "Vzz_axis": "along a"}, "Pt2": {"Vzz_1e21_V_per_m2": 18.1, "asymmetry": 0.16, "Vzz_axis": "along a"}, "Pt3": {"Vzz_1e21_V_per_m2": -23.9, "asymmetry": 0.0, "Vzz_axis": "along b"}}}, "ground_state": {"method": "r²SCAN", "program": "dft", "energy_above_hull_meV_per_atom": null, "magnetic_order": "ferromagnetic"}, "notes_on_the_results": {"notes": ["In 10²¹ V/m², Vzz comes out as +25.5 (asymmetry 0.04) at Ce1, −1.52 (asymmetry 0.02) at Ce2, −2.19 (asymmetry 0.07) at Ce3 and +2.05 (asymmetry 0.60) at Ce4. That isn't given as a value, since the f shell may be partly filled, and this calculation can't be relied on for which of its orbitals are filled.", "The gradient at Pt1, Pt2 and Pt3 is what is left of large parts that cancel.", "At Ru, a coarser mesh of k-points may change the gradient by up to a quarter, or by 0.04 × 10²¹ V/m² where it is small.", "We haven't compared a gradient at Pt1, Pt2 and Pt3 with measurement, so the known error doesn't cover it.", "Where the asymmetry is near 1, Vzz's sign and axis say little.", "The remaining notes are on the crystal's structure and ground state.", "We don't give the energy above the hull, which is in doubt."]}, "run_times": {"this_property": ["r²SCAN single point with electric field gradients, 3 runs (8 atoms, 2,112 k-points, spin-polarised): 5.1 to 6.9 min each on 16 vCPUs (Intel Xeon), summing to 19 min.", "r²SCAN search for the lowest filling of the orbitals with electric field gradients (8 atoms, 2,112 k-points, spin-polarised): 7.7 min on 16 vCPUs (Intel Xeon).", "r²SCAN single point with electric field gradients on a coarser k-mesh as a check, 3 runs (8 atoms, 1,040 k-points, spin-polarised): 2.7 to 5.0 min each on 16 vCPUs (Intel Xeon), summing to 10 min.", "r²SCAN search for the lowest filling of the orbitals with electric field gradients on a coarser k-mesh as a check (8 atoms, 1,040 k-points, spin-polarised): 7.0 min on 16 vCPUs (Intel Xeon).", "Together these used 12 vCPU-hours."]}}